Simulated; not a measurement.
{"formula": "La4GeSbTe2", "space_group": "P2/m", "property": "relaxed structure and formation energy", "method": {"name": "r²SCAN+rVV10", "program": "dft", "known_error": "On compounds with a large volume per atom in our tests, it missed measured formation enthalpies by 0.06 eV per atom and volumes by 1.7% on average. Its competing phases and elements may have used any of our builds. Put on one zero, their energies agreed within 0.13 meV per atom in nine of ten, but about one magnetic run in fifty ended in another state."}, "notes": ["A learned potential took the relaxation's first steps, and DFT finished it. No distortion of lower symmetry was looked for, except any that an order of spins or orbitals brings, so the crystal may be unstable against one.", "The values with spin–orbit coupling rest on a further run, with no atom moved. All the others leave it out.", "The hull is built from a list of measured and predicted phases of these elements, in the same method. Most of those were relaxed by a learned potential and then loosely by DFT, which in a few left the potential's cell as it was.", "The states at the Fermi level are averaged over about 0.1 eV.", "A label such as La1 counts that element's sites, in the structure's order.", "The formation energy is relative to double hcp La, diamond Ge, rhombohedral Sb and trigonal Te.", "Our list of phases has no other structure of this formula, so none was compared."], "structure": {"cell": {"a": 7.888, "b": 4.538, "c": 7.914, "beta": 109.27}, "sites": [["La", "2m", 0.2447, 0, 0.7654], ["La", "2n", 0.2339, 0.5, 0.2294], ["Ge", "1a", 0, 0, 0], ["Sb", "1e", 0.5, 0.5, 0], ["Te", "1f", 0, 0.5, 0.5], ["Te", "1g", 0.5, 0, 0.5]], "relaxed_in": "r²SCAN+rVV10", "before_relaxation": {"source": "a calculated one from the Alexandria database", "space_group": "P2/m", "cell": {"a": 7.913, "b": 4.553, "c": 7.933, "beta": 109.28}, "sites": [["La", "2m", 0.2447, 0, 0.7648], ["La", "2n", 0.2342, 0.5, 0.2299], ["Ge", "1a", 0, 0, 0], ["Sb", "1e", 0.5, 0.5, 0], ["Te", "1f", 0, 0.5, 0.5], ["Te", "1g", 0.5, 0, 0.5]]}}, "values": {"formation_energy_eV_per_atom": -1.622, "energy_above_hull_meV_per_atom": 5, "cohesive_energy_eV_per_atom": 5.22, "band_gap_eV": 0.0, "states_at_fermi_level_per_eV_per_atom": 0.29, "unenhanced_sommerfeld_coefficient_mJ_per_K2_per_mol_of_atoms": 0.69, "density_g_per_cm3": 6.24, "volume_Å3_per_atom": 33.42, "magnetic_order": "none", "formation_energy_with_spin_orbit_eV_per_atom": -1.621, "band_gap_with_spin_orbit_eV": 0.0, "states_at_fermi_level_with_spin_orbit_per_eV_per_atom": 0.29, "dimensions_of_bonding": 3, "is_polar": false, "nearest_neighbours_Å": {"La–Ge": 3.09, "La–Sb": 3.19, "La–Te": 3.26}, "neighbours": {"La1": "1 Ge at 3.09 Å, 2 Sb at 3.19 Å and 3 Te (2 at 3.26 and 1 at 3.36 Å)", "La2": "2 Ge at 3.10 Å, 1 Sb at 3.20 Å and 3 Te (1 at 3.26 and 2 at 3.34 Å)", "Ge": "6 La (2 at 3.09 and 4 at 3.10 Å) [octahedron, angles 86 to 94°]", "Sb": "6 La (4 at 3.19 and 2 at 3.20 Å) [octahedron, angles 86 to 94°]", "Te1": "6 La at 3.26 Å [TeLa₆ octahedron, angles 85 to 95°]", "Te2": "6 La (4 at 3.34 and 2 at 3.36 Å) [TeLa₆ octahedron, angles 86 to 94°]"}, "lowest_mixture_of_other_formulas": [{"formula": "La3GeTe2", "space_group": "Fddd", "share_of_atoms": 0.5, "formation_energy_eV_per_atom": -1.658, "structure_is_from": "Alexandria"}, {"formula": "La6Sb5Te", "space_group": "C2/m", "share_of_atoms": 0.25, "formation_energy_eV_per_atom": -1.609, "structure_is_from": "Alexandria"}, {"formula": "La6Ge2SbTe3", "space_group": "C2/m", "share_of_atoms": 0.25, "formation_energy_eV_per_atom": -1.585, "structure_is_from": "Alexandria"}], "energy_above_that_mixture_meV_per_atom": 5}, "notes_on_the_results": {"notes": ["Through its 3 Te, each La shares edges with 3 La, and corners with 9 La (La–Te–La 85 to 180°). That count leaves out Ge and Sb.", "The relaxed crystal is itself among the listed phases, one from Alexandria.", "No lower state came from starting with parallel spins."]}, "run_times": {"relaxation_and_ground_state": ["The learned potential PET-MAD, first guess at the structure, which DFT may not use (8 atoms): 16 s on 4 vCPUs (AMD EPYC).", "r²SCAN+rVV10 single point, 2 runs (8 atoms): 16 s (120 k-points, light settings) and 25 s (32 k-points, spin-polarised) on 4 vCPUs (AMD EPYC).", "r²SCAN+rVV10 single point, 3 runs (8 atoms): from 11 s (120 k-points, spin-polarised, light settings) to 12 s (336 k-points) on 16 vCPUs (AMD EPYC), summing to 35 s.", "r²SCAN+rVV10 relaxation (8 atoms, 128 k-points, 5 steps): 13 s on 16 vCPUs (AMD EPYC).", "r²SCAN+rVV10 single point with band energies (8 atoms, 168 k-points, bands at 261 k-points): 17 s on 16 vCPUs (AMD EPYC).", "r²SCAN+rVV10 single point with density of states (8 atoms, 80 k-points, 640-point k-mesh for the density of states): 14 s on 16 vCPUs (AMD EPYC).", "r²SCAN+rVV10+SOC single point with density of states (8 atoms, 80 k-points, 640-point k-mesh for the density of states): 49 s on 16 vCPUs (AMD EPYC).", "Together these used 38 vCPU-minutes."]}}